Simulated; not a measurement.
{"formula": "Rb4BiH", "space_group": "Cmcm", "property": "effective masses", "method": {"name": "r²SCAN+rVV10 without spin–orbit coupling or phonons, as the bare bands' conductivity masses, averaged over each edge's carriers at 300 K", "program": "The DFT code and BoltzTraP2 26.3.1", "known_error": "Without spin–orbit coupling, masses in compounds of Tl, Pb, Bi, Po or At can be far off, and in our tests on two lead chalcogenides were about four times the measured ones or more."}, "notes": ["A carrier's mass is the harmonic mean over directions.", "The distance to the next band is the least at one k-point, among the states within 0.1 eV of the edge.", "Spin–orbit coupling on its heavy atoms can change the masses markedly.", "Coordinates of k are in the reciprocal axes of the conventional cell.", "The remaining notes are on the crystal's structure and ground state.", "Without spin–orbit coupling, the gap in r²SCAN+rVV10 of a compound of Pb, Bi or Po can be far wider than the real one, as it is in PbTe and Bi₂Te₃.", "With spin–orbit coupling a gap in r²SCAN+rVV10 is usually too narrow, so it needn't be nearer the real one than the gap without."], "structure": {"cell": {"a": 6.114, "b": 19.409, "c": 7.965}, "sites": [["Rb", "4a", 0, 0, 0], ["Rb", "4c", 0, 0.4254, 0.25], ["Rb", "8f", 0, 0.1927, 0.0088], ["Bi", "4c", 0, 0.6254, 0.25], ["H", "4c", 0, 0.9016, 0.25]], "relaxed_in": "r²SCAN+rVV10", "starting_structure": "a calculated one from the Alexandria database"}, "values": {"electron_mass_mₑ": 0.29, "electron_masses_by_direction_mₑ": {"along c": 0.28, "along b": 0.28, "along a": 0.32}, "electron_density_of_states_mass_mₑ": 0.28, "effective_density_of_conduction_states_at_300_K_per_cm3": 3.6e+18, "conduction_bottom_at": "Γ", "distance_to_the_next_conduction_band_eV": 0.61, "hole_mass_mₑ": 1.4, "hole_masses_by_direction_mₑ": {"along a": 0.68, "along b": 2.6, "along c": 3.6}, "hole_density_of_states_mass_mₑ": 1.6, "effective_density_of_valence_states_at_300_K_per_cm3": 5.2e+19, "valence_top_at": "zone-boundary point k = (0, 1, 0)", "distance_to_the_next_valence_band_eV": 0.1}, "ground_state": {"method": "r²SCAN+rVV10", "program": "dft", "energy_above_hull_meV_per_atom": 17, "magnetic_order": "none"}, "run_times": {"this_property": ["r²SCAN+rVV10 single point with band energies, 6 runs (12 atoms, 48 k-points): from 9 s (bands at 33 k-points) to 28 s (bands at 320 k-points) on 16 vCPUs (Intel Xeon), summing to 1.8 min.", "BoltzTraP2, band interpolation and Boltzmann transport (12 atoms, 6 bands, 464 irreducible k-points): 15 s on 4 vCPUs (AMD EPYC).", "Together these used 30 vCPU-minutes."]}}